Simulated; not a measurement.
{"formula": "SrMg2AuZn", "space_group": "I4mm", "property": "relaxed structure and formation energy", "method": {"name": "r²SCAN", "program": "dft", "known_error": "On alloys and other crystals with few anions or none in our tests, it missed measured formation enthalpies by 0.05 eV per atom and volumes by 1.5% on average. Its competing phases and elements may have used any of our builds. Put on one zero, their energies agreed within 0.13 meV per atom in nine of ten, but about one magnetic run in fifty ended in another state."}, "notes": ["A learned potential took the relaxation's first steps, and DFT finished it. No distortion of lower symmetry was looked for, except any that an order of spins or orbitals brings, so the crystal may be unstable against one.", "The values with spin–orbit coupling rest on a further run, with no atom moved. All the others leave it out.", "The hull is built from a list of measured and predicted phases of these elements, in the same method. Most of those were relaxed by a learned potential and then loosely by DFT, which in a few left the potential's cell as it was.", "In our tests the cohesive energies of 22 transition metals missed by 0.4 eV per atom on average, and a compound carries its elements' errors in proportion.", "The states at the Fermi level are averaged over about 0.1 eV.", "The formation energy is relative to fcc Sr (ferromagnetic in r²SCAN, unlike the real metal; the moments lower that metal by about 8 meV per Sr atom), hcp Mg, fcc Au and hcp Zn.", "Our list of phases has no other structure of this formula, so none was compared."], "values": {"formation_energy_eV_per_atom": -0.429, "energy_above_hull_meV_per_atom": 25, "cohesive_energy_eV_per_atom": 2.45, "band_gap_eV": 0.0, "states_at_fermi_level_per_eV_per_atom": 0.56, "unenhanced_sommerfeld_coefficient_mJ_per_K2_per_mol_of_atoms": 1.31, "density_g_per_cm3": 5.57, "volume_Å3_per_atom": 23.78, "magnetic_order": "none", "formation_energy_with_spin_orbit_eV_per_atom": -0.438, "band_gap_with_spin_orbit_eV": 0.0, "states_at_fermi_level_with_spin_orbit_per_eV_per_atom": 0.56, "dimensions_of_bonding": 3, "is_polar": true, "nearest_neighbours_Å": {"Au–Zn": 2.61, "Mg–Au": 2.77, "Sr–Zn": 3.39}, "neighbours": {"Sr": "4 Zn at 3.39 Å, 4 Au at 3.40 Å and 8 Mg (4 at 3.72 and 4 at 3.79 Å)", "Mg": "2 Au at 2.77 Å, 2 Zn at 2.85 Å, 4 Mg at 3.13 Å and 4 Sr (2 at 3.72 and 2 at 3.79 Å) [distorted cuboctahedron]", "Au": "1 Zn at 2.61 Å, 4 Mg at 2.77 Å and 4 Sr at 3.40 Å", "Zn": "1 Au at 2.61 Å, 4 Mg at 2.85 Å and 4 Sr at 3.39 Å"}, "lowest_mixture_of_other_formulas": [{"formula": "SrMg2Au", "space_group": "Cmcm", "share_of_atoms": 0.48, "formation_energy_eV_per_atom": -0.503, "structure_is_from": "OQMD"}, {"formula": "SrMg4Au2", "space_group": "P4_2/mnm", "share_of_atoms": 0.28, "formation_energy_eV_per_atom": -0.538, "structure_is_from": "Alexandria"}, {"formula": "SrZn5", "space_group": "Pnma", "share_of_atoms": 0.24, "formation_energy_eV_per_atom": -0.26, "structure_is_from": "the Materials Project"}], "energy_above_that_mixture_meV_per_atom": 25}, "structure": {"cell": {"a": 4.428, "c": 12.131}, "sites": [["Sr", "2a", 0, 0, 0], ["Mg", "4b", 0, 0.5, 0.2462], ["Au", "2a", 0, 0, 0.6087], ["Zn", "2a", 0, 0, 0.3935]], "relaxed_in": "r²SCAN", "before_relaxation": {"source": "a calculated one from the Open Quantum Materials Database", "space_group": "I4mm", "cell": {"a": 4.444, "c": 12.221}, "sites": [["Sr", "2a", 0, 0, 0], ["Mg", "4b", 0, 0.5, 0.2469], ["Au", "2a", 0, 0, 0.6086], ["Zn", "2a", 0, 0, 0.3921]]}}, "notes_on_the_results": {"notes": ["No lower state came from starting with parallel spins. The first, coarse run had moments, which died in the relaxation."]}, "run_times": {"relaxation_and_ground_state": ["The learned potential PET-MAD, first guess at the structure, which DFT may not use (5 atoms): 9 s on 4 vCPUs (AMD EPYC).", "r²SCAN single point, 5 runs (5 atoms): from 5 s (256 k-points, light settings) to 15 s (800 k-points) on 4 vCPUs (AMD EPYC), summing to 54 s.", "r²SCAN relaxation, 2 runs (5 atoms, 400 k-points, spin-polarised, 5 steps): 13 to 16 s each on 16 vCPUs (AMD EPYC).", "r²SCAN single point with band energies (5 atoms, 400 k-points, bands at 172 k-points): 26 s on 4 vCPUs (AMD EPYC).", "r²SCAN single point with density of states (5 atoms, 147 k-points, 1,176-point k-mesh for the density of states): 15 s on 4 vCPUs (AMD EPYC).", "r²SCAN+SOC single point with density of states (5 atoms, 147 k-points, 1,176-point k-mesh for the density of states): 14 s on 16 vCPUs (AMD EPYC).", "Together these used 18 vCPU-minutes."]}}